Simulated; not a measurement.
{"material": "amorphous Hf₇₈Sc₁₄Ta₈ oxide", "family": "amorphous high-κ oxides", "design": {"base": "Hf", "second": "Sc", "second_percent": 14, "third": "Ta", "third_percent": 8, "fourth": null, "fourth_percent": 0, "nitrogen": 0}, "nominal_atomic_percent": {"Hf": 26.26, "O": 66.33, "Sc": 4.71, "Ta": 2.69}, "method": "One cell of this glass, which learned potentials quenched from the melt and DFT then relaxed. One cell's values scatter about the glass's. Springs kept the hot anions from pairing. So fast a quench leaves more disorder than a real glass has, and the composition may really crystallise or unmix. VASP then calculated the cells in r²SCAN+rVV10 at one k-point, without spin. A cell counts as relaxed if no force is over 0.15 eV/Å. A learned potential proposes how the ions follow a strain or a field, and directions in which it slides are pinned. That can leave one cell's modulus a fifth too high. The moduli are Voigt's averages, an upper bound. Neighbours are counted within 1.32 times the cation's usual distance to its three nearest anions, and their means are over the cations. The mean bond length averages each kind of bond's median. The formation energy is from the elements' crystals and molecules, whose runs had their own cutoff and k-meshes, with no correction. The electrons' responses are plain r²SCAN's. The spectrum is of independent electrons on a finer mesh, with the empty bands raised by HSE06's shift. Tauc's line is fitted where α is 30,000 to 200,000 per cm, and no gap is given where it ends well below the cells' lowest transitions. The index is at 633 nm, from ε∞ in a finite field, with that spectrum's dispersion.", "check_against_measurements": {"summary": "Against measurements on dense films and bulk glasses of oxides and oxynitrides, this method's mean error, and its root-mean-square error in a change, were: density 1% low and 5% (45 cases); Young's modulus 18% low and 21% (29 cases); index 1% high and 3% (34 cases); dielectric constant κ 3% low and 37% (76 cases); Tauc gap 13% low and 23% (31 cases, and 1 with no value). Over amorphous materials of all sorts, they were 1% high and 2% for 50 bond lengths, and 1% high and 13% for 53 coordination numbers. No formation energy or thermal conductivity was compared.", "properties": {"density": {"bar": "met", "least_change_taken_as_resolved": "12%"}, "Young's modulus": {"bar": "missed, with an error in a change of 21% (23% among films), against a bar of 11% and 64% for predicting no change", "least_change_taken_as_resolved": "26%"}, "refractive index": {"bar": "missed, with an error in a change of 4.1% among films, against a bar of 3.5% and 19% for predicting no change", "least_change_taken_as_resolved": "7%"}, "dielectric constant κ": {"bar": "missed, with an error in a change of 37% (45% among films), against a bar of 15% and 90% for predicting no change", "least_change_taken_as_resolved": "57%"}, "Tauc gap": {"bar": "missed, with an error in a change of 23%, against a bar of 9% and 39% for predicting no change", "least_change_taken_as_resolved": "26%"}, "mean bond length": {"bar": "missed, with an error in a change of 2.7% among films, against a bar of 2% and 22% for predicting no change", "least_change_taken_as_resolved": "4%"}, "mean coordination number": {"bar": "missed, with an error in a change of 13% (15% among films), against a bar of 10% and 69% for predicting no change", "least_change_taken_as_resolved": "17%"}}}, "atoms_in_the_cell": {"Hf": 26, "O": 67, "Sc": 5, "Ta": 3}, "density_g_per_cm3": 8.583, "youngs_modulus_gpa": 152.835, "mean_coordination": 6.324, "mean_bond_length_angstrom": 2.101, "formation_energy_ev_per_atom": -3.676, "bulk_modulus_gpa": 144.934, "shear_modulus_gpa": 57.706, "failures": [], "structure_from_the_learned_potential": {"cubic_cell_side_angstrom": 10.754, "positions_angstrom": {"Hf": [[8.266, 4.509, 4.661], [0.885, 9.307, 4.804], [10.357, 1.629, 3.19], [7.099, 0.226, 2.582], [0.785, 9.751, 1.56], [4.73, 1.535, 8.4], [1.856, 9.884, 9.106], [6.49, 8.07, 1.644], [0.066, 6.446, 2.507], [8.134, 7.845, 4.578], [2.087, 1.474, 6.76], [7.208, 3.481, 8.961], [2.66, 6.598, 4.561], [9.258, 8.455, 10.275], [5.437, 5.359, 3.194], [8.876, 6.087, 7.967], [1.465, 6.952, 7.613], [3.77, 0.372, 3.909], [5.715, 5.521, 6.585], [5.772, 2.33, 5.452], [9.346, 9.585, 7.24], [6.728, 10.628, 9.957], [0.168, 4.978, 10.348], [7.817, 5.159, 0.93], [3.191, 7.026, 0.891], [3.424, 4.393, 9.152]], "O": [[1.417, 6.028, 0.933], [1.933, 0.232, 5.157], [6.537, 1.072, 0.893], [4.92, 8.346, 0.23], [5.406, 7.614, 6.886], [3.73, 1.955, 5.315], [6.532, 7.18, 3.545], [4.188, 5.699, 7.861], [5.684, 0.7, 6.73], [9.155, 4.347, 6.67], [2.113, 8.042, 5.861], [7.471, 9.315, 6.005], [0.533, 2.953, 10.475], [9.833, 0.526, 6.162], [9.866, 8.661, 5.439], [9.355, 6.248, 3.965], [6.9, 5.474, 8.354], [5.787, 9.434, 8.536], [4.486, 9.643, 5.103], [10.267, 8.149, 1.409], [5.331, 9.743, 2.334], [1.275, 7.961, 3.342], [5.799, 1.064, 3.874], [5.777, 3.381, 7.233], [0.476, 8.969, 7.765], [1.578, 5.231, 8.888], [2.155, 0.489, 10.731], [0.638, 2.877, 6.5], [4.893, 3.674, 2.479], [2.512, 10.133, 2.672], [7.532, 4.616, 2.824], [10.665, 10.408, 3.381], [9.824, 5.088, 1.364], [7.698, 9.525, 0.594], [4.032, 5.997, 10.265], [3.029, 3.479, 0.293], [10.387, 6.84, 9.449], [3.216, 0.11, 7.844], [9.951, 3.297, 4.465], [0.795, 0.808, 8.326], [3.12, 2.746, 7.957], [1.326, 2.637, 2.701], [8.473, 8.036, 8.293], [6.239, 4.278, 4.912], [3.74, 6.621, 2.728], [2.089, 5.54, 6.248], [9.094, 2.334, 8.418], [7.985, 7.106, 0.368], [8.494, 1.593, 2.791], [4.44, 5.852, 4.998], [4.692, 0.469, 10.095], [0.034, 0.989, 1.238], [7.911, 9.184, 3.094], [10.495, 6.392, 6.768], [8.982, 4.715, 9.568], [2.859, 8.123, 8.675], [5.99, 6.068, 1.332], [2.328, 8.806, 0.435], [7.114, 3.501, 0.182], [0.084, 9.822, 10.316], [3.699, 1.399, 1.862], [7.848, 2.396, 5.597], [8.746, 10.418, 9.094], [7.637, 6.256, 5.927], [6.782, 1.499, 8.859], [1.204, 5.397, 3.843], [5.094, 3.249, 9.61]], "Sc": [[10.308, 1.162, 9.82], [3.89, 10.207, 0.946], [0.4, 4.754, 5.634], [5.143, 2.646, 0.883], [4.759, 7.484, 8.93]], "Ta": [[9.488, 2.343, 6.589], [1.948, 2.141, 1.019], [5.674, 9.468, 6.556]]}}, "structure_relaxed_by_dft": {"cubic_cell_side_angstrom": 10.783, "positions_angstrom": {"Hf": [[8.284, 4.532, 4.669], [0.885, 9.33, 4.826], [10.389, 1.626, 3.204], [7.114, 0.224, 2.578], [0.798, 9.784, 1.563], [4.741, 1.538, 8.422], [1.851, 9.907, 9.126], [6.512, 8.09, 1.655], [0.074, 6.467, 2.508], [8.156, 7.866, 4.596], [2.102, 1.484, 6.772], [7.221, 3.495, 8.976], [2.668, 6.623, 4.569], [9.291, 8.479, 10.315], [5.448, 5.375, 3.205], [8.904, 6.101, 7.99], [1.483, 6.971, 7.626], [3.787, 0.379, 3.915], [5.729, 5.536, 6.599], [5.803, 2.331, 5.467], [9.365, 9.607, 7.262], [6.757, 10.667, 9.984], [0.159, 4.996, 10.379], [7.825, 5.176, 0.935], [3.202, 7.036, 0.889], [3.425, 4.402, 9.166]], "O": [[1.423, 6.037, 0.936], [1.945, 0.23, 5.169], [6.568, 1.076, 0.883], [4.92, 8.357, 0.245], [5.426, 7.632, 6.921], [3.76, 1.946, 5.348], [6.557, 7.188, 3.553], [4.198, 5.714, 7.879], [5.704, 0.702, 6.76], [9.185, 4.369, 6.681], [2.116, 8.066, 5.879], [7.48, 9.329, 6.038], [0.536, 2.968, 10.513], [9.857, 0.526, 6.19], [9.888, 8.683, 5.462], [9.38, 6.276, 3.967], [6.923, 5.493, 8.366], [5.79, 9.472, 8.576], [4.513, 9.683, 5.117], [10.314, 8.174, 1.408], [5.349, 9.782, 2.327], [1.271, 7.988, 3.361], [5.824, 1.073, 3.881], [5.809, 3.392, 7.249], [0.474, 8.995, 7.798], [1.578, 5.256, 8.917], [2.149, 0.471, 0.0], [0.643, 2.876, 6.498], [4.92, 3.691, 2.461], [2.527, 10.156, 2.675], [7.553, 4.647, 2.83], [10.709, 10.434, 3.392], [9.84, 5.124, 1.359], [7.717, 9.549, 0.595], [4.034, 6.005, 10.284], [3.043, 3.459, 0.27], [10.39, 6.85, 9.495], [3.221, 0.111, 7.867], [9.97, 3.306, 4.476], [0.806, 0.814, 8.349], [3.134, 2.756, 7.962], [1.352, 2.616, 2.735], [8.511, 8.058, 8.323], [6.255, 4.287, 4.921], [3.737, 6.631, 2.734], [2.095, 5.559, 6.257], [9.121, 2.342, 8.437], [8.018, 7.137, 0.407], [8.52, 1.581, 2.812], [4.453, 5.875, 5.015], [4.703, 0.486, 10.136], [0.046, 1.007, 1.252], [7.92, 9.205, 3.108], [10.532, 6.412, 6.798], [9.0, 4.722, 9.587], [2.863, 8.142, 8.705], [6.001, 6.096, 1.335], [2.325, 8.814, 0.438], [7.102, 3.528, 0.172], [0.08, 9.865, 10.347], [3.715, 1.394, 1.87], [7.875, 2.412, 5.607], [8.769, 10.445, 9.119], [7.656, 6.278, 5.939], [6.795, 1.512, 8.891], [1.208, 5.423, 3.848], [5.101, 3.264, 9.615]], "Sc": [[10.341, 1.174, 9.834], [3.896, 10.223, 0.947], [0.402, 4.778, 5.638], [5.151, 2.645, 0.862], [4.769, 7.495, 8.963]], "Ta": [[9.519, 2.358, 6.601], [1.953, 2.137, 1.031], [5.678, 9.494, 6.591]]}}, "run_times": ["melt and quench on the learned potential PET-MAD-S 1.6 (with VASP's single points, to correct its pressure), 6 runs (98 to 104 atoms): 6,521 to 13,889 s each on 4 vCPUs (AMD EPYC).", "r²SCAN+rVV10 relaxation in VASP, 6 runs (98 to 104 atoms): 309 to 1,359 s each on 16 vCPUs (AMD EPYC, Intel Xeon).", "r²SCAN response to a field in VASP, 4 runs (98 to 104 atoms): 1,130 to 2,199 s each on 16 vCPUs (AMD EPYC).", "r²SCAN+rVV10 force constants in VASP, 4 runs (98 to 104 atoms): 364 to 1,243 s each on 16 vCPUs (AMD EPYC).", "r²SCAN+rVV10 elastic constants in VASP, 5 runs (98 to 104 atoms): 1,019 to 3,002 s each on 16 vCPUs (AMD EPYC, Intel Xeon).", "HSE06 levels in VASP, 4 runs (98 to 104 atoms): 345 to 576 s each on 16 vCPUs (AMD EPYC, Intel Xeon).", "r²SCAN optical spectrum in VASP, 4 runs (98 to 104 atoms): 487 to 1,086 s each on 16 vCPUs (AMD EPYC, Intel Xeon).", "r²SCAN+rVV10 elastic constants in VASP, with no result: 839 s on 16 vCPUs (AMD EPYC)."]}